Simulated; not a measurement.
{"material": "amorphous SiO₂/largely crystalline HfO₂ with an oxide layer of 50% Be and 50% Tm", "family": "dipole layers between amorphous silica and largely crystalline hafnia", "design": {"dopant": "Be", "codopant": "Tm", "share": 50}, "added_cations_1e14_per_cm2": {"Be": 3.63, "Tm": 3.63}, "method": "Learned potentials made this structure. NEP89 quenched the two films, and PET-MAD relaxed them, and then, with every mass set to 25 u, melted the middle of the stack at 5000 K, held it at 3200 K for 4.5 ps, cooled it to 1400 K in 9 ps and then to 100 K, and relaxed it. r²SCAN in our DFT code at 500 eV (PAW, Γ point, dipole correction) then relaxed it for up to 12 steps, towards 0.12 eV/Å. Atoms tagged 0 stayed where the potentials put them, and those tagged 2 moved as one body. The undoped stacks' and crystalline oxides' values were calculated beforehand in our DFT code, with the same PAW files. A threshold shift is the vacuum step of a blank, which is the same stack with a layer of HfO₂, less this stack's. The learned potential is poor for open 4f shells, so it melted Lu in place of Tm, and only the DFT relaxation tells the two apart. There Tm is trivalent, with its 4f electrons held in the core, so their levels are left out of the gap.", "check_against_measurements": "This method missed its check: for six elements, differences between mean shifts were 0.32 V off, where 0.25 was allowed and predicting no change gives 0.44. That supports a large change's direction, and not its size. The other quantities are unchecked. No measured shift was compared for Be. No measured shift was compared for Tm.", "limits": "There is no silicon channel, gate metal or fixed charge, and the layer was put at the interface by hand. The potentials have no explicit long-range electrostatics. PET-MAD's energies favour large dipoles more than r²SCAN's do, so it probably exaggerates differences between layers. The slab's free faces can set its gap. The melt's height is fixed by an assumed volume for each oxide, which the added thickness mostly repeats.", "note": "This is one small glass. Its step scatters from glass to glass by 0.6 to 1.2 V, depending on the layer, so only the mean of many is a prediction. A state's shares are as our DFT code divides it among the atoms, and another division would give other shares.", "caution": "Some of these results are doubtful; see the notes after them.", "zero_of_the_shifts": "The blank only adds HfO₂ to HfO₂, which should shift nothing, yet its vacuum step lies 0.26 ± 0.05 V from that of the stack with no layer, for an unknown cause. So the zero of these shifts is unsure by about that much, and those from the blank were mostly more negative than the measured ones. This layer's mean shift is negative from the blank and positive from the stack with no layer, so the calculation doesn't show which way it moves a threshold.", "threshold_shift_of_all_cells_V": {"mean": -0.06, "standard_error": 0.083, "cells": 127, "mean_from_the_stack_with_no_layer": 0.203}, "r2SCAN": {"vacuum_step_hafnia_less_silica_eV": -0.614, "slab_gap_eV": 3.698, "highest_filled_state_shares": {"O": 0.96, "Si": 0.0, "Hf": 0.04, "Be": 0.0, "Tm": 0.0}, "lowest_empty_state_shares": {"O": 0.39, "Si": 0.01, "Hf": 0.57, "Be": 0.01, "Tm": 0.02}, "threshold_shift_V": -1.026, "largest_force_left_eV_per_angstrom": 0.208, "dopants": {"Be": {"effective_coordination_number": 3.18, "oxygen_bond_angstrom": 1.57, "share_of_its_oxygens_on_Si": 0.31, "share_of_its_oxygens_on_Hf": 0.69}, "Tm": {"effective_coordination_number": 4.89, "oxygen_bond_angstrom": 2.215, "share_of_its_oxygens_on_Si": 0.67, "share_of_its_oxygens_on_Hf": 0.52}}, "Si_O_Si_bridges": 38, "oxygens_on_one_Si": 20, "O_O_bonds": 0}, "HSE06_on_that_structure": {"vacuum_step_hafnia_less_silica_eV": -0.683, "slab_gap_eV": 4.783}, "structure_from_the_learned_potentials": {"cell_angstrom": [10.5, 10.5, 28.0], "elements": "O O Si O Si O Si O O O O Si O Si O O Si O O O O O O Si O O O O Si O O O Si Si Si O O Si O O Si O Si O O Si Si O O Si O Si Si O Si Si O O O O O O O O O O O Si O O Si Si O O Hf Hf O O O Hf Hf O O O O Hf Hf O Hf O Hf Hf O O O O O O O Hf Hf O O O O O O O O O Hf Hf O O O Hf Hf O O Hf O Hf O O O O Hf O Hf Hf O Hf Hf O O O O O Hf O Hf O O O Be Be Tm O O O O Be Tm Tm Be O O O Tm O O O", "tags": "000011001110110101010000001100001000010110110011101011110100011001001010111221221112122122212111212211112111122112121222212221112221122212121221111111111111111111", "positions_angstrom": [[2.664, 7.051, 7.324], [5.564, 3.476, 7.796], [6.219, 0.589, 6.826], [2.446, 10.055, 8.736], [3.718, 2.999, 11.664], [5.658, 0.665, 10.11], [6.163, 3.412, 6.295], [1.375, 8.033, 5.291], [9.793, 0.462, 12.078], [7.24, 6.884, 10.093], [0.491, 5.489, 12.414], [8.824, 4.387, 7.113], [9.702, 6.469, 9.436], [9.606, 2.919, 13.718], [7.292, 1.156, 7.938], [2.868, 6.579, 12.08], [5.41, 6.345, 5.802], [4.024, 7.032, 9.718], [6.736, 7.254, 5.492], [3.828, 8.816, 11.644], [0.376, 8.959, 7.543], [8.032, 5.595, 7.793], [9.531, 3.603, 8.353], [0.558, 3.048, 8.375], [3.46, 4.846, 8.374], [6.916, 9.828, 6.091], [8.919, 3.176, 12.233], [7.417, 2.62, 10.259], [0.179, 8.973, 5.944], [4.008, 6.889, 5.108], [3.392, 2.081, 8.396], [5.607, 4.732, 5.478], [2.038, 5.272, 12.761], [7.649, 8.38, 6.283], [3.836, 6.4, 8.251], [9.908, 4.815, 5.972], [5.872, 1.86, 5.828], [9.334, 9.978, 10.908], [5.21, 6.528, 7.4], [1.663, 7.962, 9.985], [10.448, 3.74, 17.661], [7.77, 8.082, 7.893], [7.824, 7.308, 11.562], [8.899, 8.532, 11.435], [9.162, 8.438, 5.645], [3.307, 0.58, 7.773], [8.253, 6.823, 8.816], [6.531, 4.143, 12.429], [2.416, 5.122, 14.32], [0.934, 4.253, 5.867], [4.101, 2.548, 16.9], [4.21, 3.451, 8.659], [7.076, 1.147, 9.562], [6.882, 1.459, 12.611], [1.129, 9.16, 8.977], [7.313, 2.869, 11.873], [0.987, 2.714, 5.245], [4.496, 3.399, 10.287], [1.383, 4.032, 7.396], [1.86, 5.415, 5.234], [4.829, 0.07, 7.522], [0.816, 3.165, 9.951], [8.172, 0.071, 10.02], [2.594, 0.757, 6.318], [7.766, 3.491, 6.314], [1.992, 2.295, 15.67], [0.278, 0.039, 5.438], [2.464, 6.873, 5.704], [5.21, 5.218, 14.525], [0.528, 1.597, 7.627], [3.027, 7.7, 10.812], [1.073, 1.298, 6.097], [5.252, 10.456, 14.033], [4.465, 7.787, 14.891], [8.214, 5.974, 18.909], [2.507, 8.77, 22.472], [1.036, 8.773, 21.078], [6.595, 7.726, 12.494], [9.007, 8.782, 20.871], [2.509, 1.768, 22.471], [9.778, 8.887, 18.536], [6.581, 7.021, 19.436], [7.392, 6.447, 15.425], [1.361, 0.022, 22.892], [2.535, 4.069, 11.837], [2.508, 5.266, 22.469], [10.424, 3.52, 21.356], [5.944, 0.578, 16.448], [7.761, 5.272, 22.456], [3.806, 7.019, 22.842], [5.171, 7.021, 21.366], [7.024, 0.964, 14.617], [3.804, 0.02, 22.847], [9.355, 4.26, 14.594], [10.234, 9.236, 16.608], [8.2, 7.745, 17.652], [9.008, 1.771, 20.874], [10.154, 3.401, 19.228], [1.039, 5.269, 21.073], [5.168, 0.021, 21.368], [4.632, 9.675, 15.743], [9.09, 1.621, 14.58], [5.209, 3.526, 19.164], [7.845, 9.658, 14.895], [3.753, 8.775, 20.886], [10.154, 2.208, 17.108], [10.01, 6.975, 19.213], [8.121, 10.15, 18.572], [7.436, 2.327, 18.01], [6.283, 8.772, 21.072], [5.172, 3.52, 21.366], [8.758, 8.099, 15.546], [4.115, 5.298, 17.172], [6.285, 1.769, 21.079], [6.676, 3.05, 14.969], [10.426, 7.021, 21.354], [6.542, 8.899, 18.746], [9.058, 7.024, 22.824], [6.615, 0.019, 22.89], [7.76, 8.772, 22.458], [9.011, 5.273, 20.871], [5.412, 6.47, 16.153], [1.361, 3.521, 22.892], [9.056, 0.024, 22.834], [3.757, 1.768, 20.885], [5.383, 0.02, 19.171], [1.153, 1.089, 12.264], [0.022, 0.116, 19.205], [7.762, 1.77, 22.462], [10.423, 0.024, 21.359], [3.805, 3.516, 22.842], [9.074, 1.555, 18.791], [5.551, 1.789, 18.178], [6.285, 5.272, 21.072], [6.616, 3.524, 22.887], [1.363, 7.018, 22.887], [2.963, 10.497, 16.343], [9.056, 3.522, 22.827], [2.815, 4.092, 16.015], [3.757, 5.267, 20.885], [7.779, 4.495, 15.792], [1.039, 1.772, 21.077], [6.617, 7.023, 22.885], [5.456, 8.331, 17.157], [9.806, 6.241, 13.162], [5.199, 4.646, 18.156], [4.833, 0.2, 11.921], [9.159, 4.762, 17.353], [3.07, 1.467, 11.512], [1.495, 0.011, 13.761], [0.649, 2.641, 13.347], [3.103, 1.516, 16.355], [0.589, 0.633, 15.531], [4.879, 6.851, 13.076], [5.646, 3.81, 13.704], [8.674, 6.044, 12.116], [9.866, 7.254, 14.268], [0.195, 9.989, 9.995], [9.886, 4.737, 10.644], [6.597, 5.166, 17.518], [4.495, 2.876, 13.069], [1.308, 4.432, 17.222]]}, "structure_after_r2SCAN": {"cell_angstrom": [10.5, 10.5, 28.0], "elements": "O O Si O Si O Si O O O O Si O Si O O Si O O O O O O Si O O O O Si O O O Si Si Si O O Si O O Si O Si O O Si Si O O Si O Si Si O Si Si O O O O O O O O O O O Si O O Si Si O O Hf Hf O O O Hf Hf O O O O Hf Hf O Hf O Hf Hf O O O O O O O Hf Hf O O O O O O O O O Hf Hf O O O Hf Hf O O Hf O Hf O O O O Hf O Hf Hf O Hf Hf O O O O O Hf O Hf O O O Be Be Tm O O O O Be Tm Tm Be O O O Tm O O O", "tags": "000011001110110101010000001100001000010110110011101011110100011001001010111221221112122122212111212211112111122112121222212221112221122212121221111111111111111111", "positions_angstrom": [[2.664, 7.051, 7.324], [5.564, 3.476, 7.796], [6.219, 0.589, 6.826], [2.446, 10.055, 8.736], [3.841, 3.076, 11.684], [5.692, 0.713, 10.054], [6.163, 3.412, 6.295], [1.375, 8.033, 5.291], [9.979, 0.594, 12.048], [7.267, 6.913, 10.09], [0.479, 5.456, 12.321], [8.824, 4.387, 7.113], [9.726, 6.544, 9.376], [9.572, 3.163, 13.655], [7.292, 1.156, 7.938], [2.867, 6.445, 11.756], [5.41, 6.345, 5.802], [4.084, 7.162, 9.627], [6.736, 7.254, 5.492], [3.76, 8.762, 11.651], [0.376, 8.959, 7.543], [8.032, 5.595, 7.793], [9.531, 3.603, 8.353], [0.558, 3.048, 8.375], [3.46, 4.846, 8.374], [6.916, 9.828, 6.091], [8.927, 3.283, 12.133], [7.383, 2.776, 10.158], [0.179, 8.973, 5.944], [4.008, 6.889, 5.108], [3.392, 2.081, 8.396], [5.607, 4.732, 5.478], [2.036, 5.271, 12.58], [7.649, 8.38, 6.283], [3.836, 6.4, 8.251], [9.908, 4.815, 5.972], [5.872, 1.86, 5.828], [9.382, 10.093, 10.95], [5.21, 6.528, 7.4], [1.638, 7.945, 9.906], [10.84, 4.354, 17.343], [7.77, 8.082, 7.893], [7.793, 7.396, 11.568], [8.798, 8.689, 11.471], [9.162, 8.438, 5.645], [3.307, 0.58, 7.773], [8.252, 6.841, 8.802], [6.567, 4.336, 12.316], [2.623, 5.467, 14.054], [0.934, 4.253, 5.867], [4.442, 2.932, 16.694], [4.21, 3.451, 8.659], [7.102, 1.247, 9.551], [6.861, 1.635, 12.488], [1.111, 9.175, 8.961], [7.296, 3.033, 11.769], [0.987, 2.714, 5.245], [4.538, 3.51, 10.278], [1.383, 4.032, 7.396], [1.86, 5.415, 5.234], [4.829, 0.07, 7.522], [0.783, 3.064, 9.971], [8.256, 0.291, 10.089], [2.594, 0.757, 6.318], [7.766, 3.491, 6.314], [2.378, 2.793, 15.414], [0.278, 0.039, 5.438], [2.464, 6.873, 5.704], [5.237, 5.423, 14.588], [0.528, 1.597, 7.627], [3.011, 7.711, 10.7], [1.073, 1.298, 6.097], [5.288, 10.699, 13.947], [4.579, 8.081, 14.801], [8.585, 6.565, 18.636], [2.918, 9.358, 22.141], [1.448, 9.361, 20.747], [6.494, 7.753, 12.44], [9.418, 9.369, 20.54], [2.92, 2.356, 22.14], [10.122, 9.474, 18.15], [6.973, 7.629, 19.164], [7.616, 6.691, 15.309], [1.772, 0.609, 22.561], [2.428, 3.894, 11.824], [2.919, 5.854, 22.138], [10.836, 4.107, 21.025], [6.16, 0.81, 16.306], [8.173, 5.859, 22.125], [4.217, 7.607, 22.51], [5.582, 7.608, 21.035], [7.116, 1.161, 14.478], [4.216, 0.607, 22.516], [9.357, 4.602, 14.383], [10.472, 9.708, 16.21], [8.506, 8.307, 17.365], [9.419, 2.358, 20.543], [10.597, 3.945, 18.907], [1.451, 5.857, 20.742], [5.58, 0.608, 21.037], [4.693, 9.966, 15.648], [9.067, 1.906, 14.547], [5.578, 3.971, 18.914], [7.939, 9.84, 14.57], [4.165, 9.362, 20.555], [10.472, 2.845, 16.752], [10.384, 7.591, 18.879], [8.46, 10.782, 18.23], [7.802, 2.987, 17.496], [6.694, 9.359, 20.741], [5.583, 4.107, 21.034], [9.01, 8.399, 15.269], [4.419, 5.756, 17.099], [6.696, 2.356, 20.748], [6.786, 3.318, 14.836], [10.838, 7.608, 21.023], [6.886, 9.478, 18.418], [9.469, 7.611, 22.493], [7.026, 0.606, 22.559], [8.171, 9.36, 22.126], [9.422, 5.86, 20.54], [5.719, 6.888, 16.04], [1.772, 4.108, 22.561], [9.468, 0.611, 22.503], [4.168, 2.355, 20.554], [5.736, 0.577, 18.901], [1.234, 1.528, 12.021], [0.374, 0.717, 18.824], [8.174, 2.357, 22.13], [10.834, 0.611, 21.028], [4.216, 4.104, 22.51], [9.468, 2.146, 18.442], [5.923, 2.294, 17.882], [6.696, 5.859, 20.74], [7.027, 4.112, 22.556], [1.775, 7.606, 22.556], [3.086, 10.956, 16.18], [9.467, 4.11, 22.496], [3.296, 4.54, 15.736], [4.168, 5.854, 20.554], [7.931, 4.643, 15.849], [1.45, 2.359, 20.746], [7.028, 7.61, 22.554], [5.654, 8.721, 17.019], [9.803, 6.168, 13.212], [5.487, 5.193, 18.074], [4.886, 0.1, 11.836], [9.513, 5.345, 17.112], [3.296, 1.531, 11.478], [1.77, 0.426, 13.459], [0.624, 2.8, 13.436], [3.381, 1.96, 16.16], [0.938, 1.163, 15.211], [4.709, 6.932, 13.031], [5.783, 4.039, 13.681], [8.693, 6.154, 12.09], [10.071, 7.377, 14.092], [0.171, 9.985, 9.958], [9.8, 4.828, 10.597], [6.899, 5.651, 17.457], [4.528, 3.222, 13.122], [1.692, 5.002, 16.838]]}, "notes_on_the_results": {"known_limit": "Where our DFT code holds a lanthanide's 4f shell in the core, it uses pslibrary's PAW files with an added f projector. That projector was set by agreement with VASP, so a repeat in VASP isn't wholly independent. "}, "run_times": ["melt and quench of 2 cells with the learned potential PET-MAD, 64 runs (162 atoms): 2,083 to 5,245 s each on 4 vCPUs (AMD EPYC, Intel Xeon).", "r²SCAN relaxation in our DFT code, 128 runs (162 atoms): 116 to 1,040 s each on 16 vCPUs (AMD EPYC, Intel Xeon).", "HSE06 single point in our DFT code, 4 runs (162 atoms): 441 to 1,067 s each on 16 vCPUs (AMD EPYC, Intel Xeon)."]}